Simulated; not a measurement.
{"formula": "MgPd6Sn", "space_group": "P4/mmm", "property": "relaxed structure and formation energy", "method": {"name": "r²SCAN", "program": "dft", "known_error": "On alloys and other crystals with few anions or none in our tests, it missed measured formation enthalpies by 0.05 eV per atom and volumes by 1.5% on average. Its competing phases and elements may have used one too. Put on one zero, their energies agreed within 0.13 meV per atom in nine of ten, but about one magnetic run in fifty ended in another state."}, "notes": ["A learned potential took the relaxation's first steps, and DFT finished it. No distortion of lower symmetry was looked for, except any that an order of spins or orbitals brings, so the crystal may be unstable against one.", "The values with spin–orbit coupling rest on a further run, with no atom moved. All the others leave it out.", "The hull is built from a list of measured and predicted phases of these elements, in the same method. Most of those were relaxed by a learned potential and then loosely by DFT, which in a few left the potential's cell as it was.", "In our tests the cohesive energies of 22 transition metals missed by 0.4 eV per atom on average, and a compound carries its elements' errors in proportion.", "The states at the Fermi level are averaged over about 0.1 eV.", "A label such as Pd1 counts that element's sites, in the structure's order.", "The formation energy is relative to hcp Mg, fcc Pd (ferromagnetic in r²SCAN, unlike the real metal; the moments lower that metal by about 10 meV per Pd atom) and grey Sn.", "Our list of phases has no other structure of this formula, so none was compared.", "r²SCAN puts grey tin, the reference for Sn, about 0.1 eV per atom too far below white tin, the metal (against the real difference in Mehl et al., arXiv:2010.07168). So a metal's formation energy can be about 0.1 eV too high for each Sn atom, as our fit to measured intermetallics also finds, with a wide scatter. That changes its energy above the hull only where elemental Sn is a competing phase."], "values": {"formation_energy_eV_per_atom": -0.481, "energy_above_hull_meV_per_atom": 5, "cohesive_energy_eV_per_atom": 4.18, "band_gap_eV": 0.0, "states_at_fermi_level_per_eV_per_atom": 0.73, "unenhanced_sommerfeld_coefficient_mJ_per_K2_per_mol_of_atoms": 1.73, "density_g_per_cm3": 10.38, "volume_Å3_per_atom": 15.62, "magnetic_order": "none", "formation_energy_with_spin_orbit_eV_per_atom": -0.477, "band_gap_with_spin_orbit_eV": 0.0, "states_at_fermi_level_with_spin_orbit_per_eV_per_atom": 0.73, "dimensions_of_bonding": 3, "is_polar": false, "nearest_neighbours_Å": {"Pd–Pd": 2.79, "Mg–Pd": 2.8, "Pd–Sn": 2.8}, "neighbours": {"Mg": "12 Pd (4 at 2.80 and 8 at 2.81 Å) [cuboctahedron]", "Pd1": "2 Mg at 2.80 Å, 2 Sn at 2.80 Å and 8 Pd at 2.81 Å [cuboctahedron]", "Pd2": "8 Pd (2 at 2.79, 2 at 2.80 and 4 at 2.81 Å), 2 Mg at 2.81 Å and 2 Sn at 2.81 Å [cuboctahedron]", "Sn": "12 Pd (4 at 2.80 and 8 at 2.81 Å) [cuboctahedron]"}, "shortest_distances_of_other_pairs_Å": {"Mg–Sn": 3.96, "Mg–Mg": 3.99, "Sn–Sn": 3.99}, "lowest_mixture_of_other_formulas": [{"formula": "MgPd3", "space_group": "I4/mmm", "share_of_atoms": 0.5, "formation_energy_eV_per_atom": -0.471, "structure_is_from": "the Materials Project"}, {"formula": "Pd3Sn", "space_group": "Pm-3m", "share_of_atoms": 0.5, "formation_energy_eV_per_atom": -0.5, "structure_is_from": "the Materials Project"}], "energy_above_that_mixture_meV_per_atom": 5}, "structure": {"cell": {"a": 5.595, "c": 3.992}, "sites": [["Mg", "1a", 0, 0, 0], ["Pd", "2f", 0, 0.5, 0], ["Pd", "4k", 0.2495, 0.2495, 0.5], ["Sn", "1c", 0.5, 0.5, 0]], "relaxed_in": "r²SCAN", "before_relaxation": {"source": "a calculated one from the Alexandria database", "space_group": "P4/mmm", "cell": {"a": 5.653, "c": 4.015}, "sites": [["Mg", "1a", 0, 0, 0], ["Pd", "2f", 0, 0.5, 0], ["Pd", "4k", 0.2489, 0.2489, 0.5], ["Sn", "1c", 0.5, 0.5, 0]]}}, "notes_on_the_results": {"notes": ["The relaxed crystal is itself among the listed phases, one from Alexandria.", "No lower state came from starting with parallel spins."]}, "run_times": {"relaxation_and_ground_state": ["The learned potential PET-MAD, first guess at the structure, which DFT may not use (8 atoms): 13 s on 4 vCPUs (Intel Xeon).", "r²SCAN single point, 5 runs (8 atoms): from 9 s (72 k-points, spin-polarised) to 13 s (686 k-points) on 4 vCPUs (AMD EPYC), summing to 58 s.", "r²SCAN relaxation (8 atoms, 300 k-points, 4 steps): 15 s on 4 vCPUs (AMD EPYC).", "r²SCAN single point with band energies (8 atoms, 350 k-points, bands at 183 k-points): 20 s on 4 vCPUs (AMD EPYC).", "r²SCAN single point with density of states (8 atoms, 250 k-points, 2,000-point k-mesh for the density of states): 20 s on 4 vCPUs (AMD EPYC).", "r²SCAN+SOC single point with density of states (8 atoms, 250 k-points, 2,000-point k-mesh for the density of states): 27 s on 16 vCPUs (AMD EPYC).", "Together these used 16 vCPU-minutes."]}}